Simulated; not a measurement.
{"material": "NiSn with Fe on 2 of 10 Ni sites", "family": "alloyed compounds of solder joints and wire bonds", "design": {"compound": "NiSn", "pad_additive": "Fe", "pad_percent": 20, "solder_additive": "none", "solder_percent": 10}, "formula": "Ni4FeSn5", "started_from": "a structure of the plain compound from a list of calculated crystals, which a learned potential may have relaxed", "space_group_of_that_start": "P6_3/mmc", "method": "r²SCAN, at 0 K, with the cell and atoms relaxed and without spin–orbit coupling", "check_against_measurements": {"summary": "For plain compounds the change of volume passed its check against diffraction, where differences between two missed by 1.6 percentage points (root mean square, 106 crystals), or 2.1 for those of Fe and Co (19). So did an additive's effect on it in alloys without Fe or Co, missing by 0.8 in 10 series. The heat was compared with calorimetry on 52 crystals, and on 11 additions, whose effects it missed by 3.7 kJ for each mole of atoms, against a bar of 2.5, and the energy above rivals is unchecked.", "properties": {"change of volume": {"bar": "missed, with an error in an additive's effect of 1.01 percentage points in alloys with Fe or Co, the only ones that missed, against a bar of 1 and 1.7 for predicting no change", "least_change_taken_as_resolved": "2.2 percentage points"}, "heat of reaction": {"bar": "missed, with an error in a change of 11 kJ for each mole of atoms, against a bar of 8 and 27 for predicting no change", "least_change_taken_as_resolved": "11.1 kJ/mol of atoms"}}}, "warnings": "The compound is in the lowest of the ordered structures that were tried, which isn't always the one that is known, and it may form only when hot or under pressure. Most measured compounds of Cu, Ni, Fe and Co give out more heat than is calculated, so a positive heat needn't mean that one doesn't form. The rivals are the elements and a list of binary compounds, calculated in the same way, with no solid solutions or ternary compounds. Phonons aren't tested.", "volume_change_on_forming_from_the_solid_elements_percent": -9.39, "heat_of_formation_kJ_per_mole_of_atoms": -17.27, "energy_above_its_rivals_kJ_per_mole_of_atoms": 4.55, "rivals_lowest_mixture_by_shares_of_the_atoms": {"Fe": 0.1, "Ni3Sn4": 0.7, "NiSn": 0.2}, "largest_move_of_an_atom_on_relaxing_angstrom": 0.06, "largest_strain_of_the_cells_shape_percent": 0.1, "passes_the_test_of_stability": true, "test_of_stability": "On relaxing, no atom moves by over 0.6 Å and the cell's shape strains by at most 12%. The crystal also lies at most 5 kJ for each mole of atoms above its rivals, or, if the compound without additives already lies above its own rivals, at most 5 kJ more than that.", "volume_cubic_angstrom_per_atom": 17.364, "density_g_per_cm3": 8.455, "structure_before_relaxing": {"cell_angstrom": [[7.7772, -3.4302, 0.0], [7.7772, 3.4302, 0.0], [-0.2127, 0.0, 6.3898]], "symbols": ["Fe", "Fe", "Sn", "Sn", "Ni", "Ni", "Sn", "Sn", "Ni", "Ni", "Sn", "Sn", "Ni", "Ni", "Sn", "Sn", "Ni", "Ni", "Sn", "Sn"], "fractional_positions": [[0.5, 0.4, 0.65], [0.6, 0.5, 0.35], [0.28333, 0.51667, 0.3], [0.71667, 0.28333, 0.0], [0.9, 0.8, 0.45], [0.0, 0.9, 0.15], [0.68333, 0.91667, 0.1], [0.11667, 0.68333, 0.8], [0.3, 0.2, 0.25], [0.4, 0.3, 0.95], [0.08333, 0.31667, 0.9], [0.51667, 0.08333, 0.6], [0.1, -0.0, 0.85], [0.2, 0.1, 0.55], [0.88333, 0.11667, 0.5], [0.31667, 0.88333, 0.2], [0.7, 0.6, 0.05], [0.8, 0.7, 0.75], [0.48333, 0.71667, 0.7], [0.91667, 0.48333, 0.4]]}, "structure_after_relaxing": {"cell_angstrom": [[7.8262, -3.4509, -0.0064], [7.8262, 3.4509, -0.0064], [-0.2193, 0.0, 6.4296]], "symbols": ["Fe", "Fe", "Sn", "Sn", "Ni", "Ni", "Sn", "Sn", "Ni", "Ni", "Sn", "Sn", "Ni", "Ni", "Sn", "Sn", "Ni", "Ni", "Sn", "Sn"], "fractional_positions": [[0.49778, 0.40071, 0.65115], [0.59929, 0.50222, 0.34885], [0.27698, 0.51768, 0.29318], [0.72435, 0.27565, 0.0], [0.89894, 0.80034, 0.44953], [0.00081, 0.89854, 0.15035], [0.6828, 0.91651, 0.09941], [0.10829, 0.68878, 0.80245], [0.30039, 0.20043, 0.24903], [0.40161, 0.29907, 0.94575], [0.08349, 0.3172, 0.90059], [0.51721, 0.07781, 0.5978], [0.10146, -0.00081, 0.84965], [0.19966, 0.10106, 0.55047], [0.89073, 0.10927, 0.5], [0.31122, 0.89171, 0.19755], [0.70093, 0.59839, 0.05425], [0.79957, 0.69961, 0.75097], [0.48232, 0.72302, 0.70682], [0.92219, 0.48279, 0.4022]]}, "additives_sites": "One ordered arrangement, the lowest that the learned potential PET-MAD found on relaxing candidates. It also gave the starting volume.", "moments_from_a_parallel_start_bohr_magnetons": [2.49, 2.49, -0.03, -0.03, -0.06, -0.07, 0.0, -0.01, -0.05, 0.11, 0.0, -0.01, -0.07, -0.06, -0.03, -0.01, 0.11, -0.05, -0.03, -0.01], "unused_percentage": "Where the design's additive is \"none\", nothing is added, and the percentage beside it has no effect.", "run_times": ["search of arrangements with the learned potential PET-MAD (20 atoms): 32 s on 16 vCPUs (AMD EPYC).", "r²SCAN relaxation of the cell, 2 runs (20 atoms): 1,639 to 1,864 s each on 16 vCPUs (AMD EPYC).", "r²SCAN relaxation of the cell, 2 runs (20 atoms): 894 to 968 s each on 60 vCPUs (AMD EPYC)."]}